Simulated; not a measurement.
{"formula": "BaLaAgS3", "space_group": "Cmcm", "property": "relaxed structure and formation energy", "method": {"name": "r²SCAN+rVV10", "program": "dft", "known_error": "On compounds with a large volume per atom in our tests, it missed measured formation enthalpies by 0.06 eV per atom and volumes by 1.7% on average. Its competing phases and elements may have used one too. Put on one zero, their energies agreed within 0.13 meV per atom in nine of ten, but about one magnetic run in fifty ended in another state."}, "notes": ["A learned potential took the relaxation's first steps, and DFT finished it. No distortion of lower symmetry was looked for, except any that an order of spins or orbitals brings, so the crystal may be unstable against one.", "The hull is built from a list of measured and predicted phases of these elements, in the same method. Most of those were relaxed by a learned potential and then loosely by DFT, which in a few left the potential's cell as it was.", "In our tests the cohesive energies of 22 transition metals missed by 0.4 eV per atom on average, and a compound carries its elements' errors in proportion.", "A label such as S1 counts that element's sites, in the structure's order.", "r²SCAN+rVV10 puts Cu's and Ag's filled d levels too high, so such a compound's gap is typically 0.6 to 1.1 eV too narrow, and can close."], "values": {"formation_energy_eV_per_atom": -1.953, "energy_above_hull_meV_per_atom": 0, "cohesive_energy_eV_per_atom": 5.1, "band_gap_eV": 2.14, "gap_is_direct": false, "least_direct_gap_eV": 2.43, "density_g_per_cm3": 5.14, "volume_Å3_per_atom": 25.88, "magnetic_order": "none", "dimensions_of_bonding": 3, "is_polar": false, "nearest_neighbours_Å": {"Ag–S": 2.52, "La–S": 2.89, "Ba–S": 3.12}, "neighbours": {"Ag": "4 S (2 at 2.52 and 2 at 2.58 Å) and 4 La at 3.44 Å [AgS₄ tetrahedron]", "Ba": "8 S (2 at 3.12, 4 at 3.32 and 2 at 3.65 Å)", "La": "6 S (2 at 2.89 and 4 at 2.92 Å) and 4 Ag at 3.44 Å [LaS₆ octahedron, angles 87 to 93°]", "S1": "2 Ag at 2.58 Å (110° apart), 2 La at 2.89 Å and 2 Ba at 3.12 Å", "S2": "1 Ag at 2.52 Å, 2 La at 2.92 Å and 3 Ba (2 at 3.32 and 1 at 3.65 Å)"}, "shortest_distances_of_other_pairs_Å": {"Ag–Ba": 3.73}, "lowest_mixture_of_other_formulas": [{"formula": "Ba2LaAg5S6", "space_group": "C2/m", "share_of_atoms": 0.467, "formation_energy_eV_per_atom": -1.266, "structure_is_from": "the Materials Project"}, {"formula": "BaLa2S4", "space_group": "Pnma", "share_of_atoms": 0.467, "formation_energy_eV_per_atom": -2.527, "structure_is_by_analogy": true}, {"formula": "BaS", "space_group": "Fm-3m", "share_of_atoms": 0.067, "formation_energy_eV_per_atom": -2.448, "structure_is_from": "the Materials Project"}], "energy_above_that_mixture_meV_per_atom": -20}, "structure": {"cell": {"a": 4.239, "b": 13.673, "c": 10.716}, "sites": [["Ag", "4c", 0, 0.4719, 0.25], ["Ba", "4c", 0, 0.7474, 0.25], ["La", "4a", 0, 0, 0], ["S", "4c", 0, 0.0796, 0.25], ["S", "8f", 0, 0.3615, 0.0614]], "relaxed_in": "r²SCAN+rVV10", "before_relaxation": {"source": "a calculated one from the Open Quantum Materials Database", "space_group": "Cmcm", "cell": {"a": 4.258, "b": 13.844, "c": 10.805}, "sites": [["Ag", "4c", 0, 0.4699, 0.25], ["Ba", "4c", 0, 0.7465, 0.25], ["La", "4a", 0, 0, 0], ["S", "4c", 0, 0.0785, 0.25], ["S", "8f", 0, 0.3628, 0.0602]]}}, "notes_on_the_results": {"notes": ["Through its 4 S, Ag shares edges with 3 Ba and 4 La, and corners with 2 Ag (Ag–S–Ag 110°) and 4 Ba. Through its 8 S, Ba shares faces with 2 Ba, edges with 3 Ag, 4 Ba and 6 La, and corners with 4 Ag and 4 La. Through its 6 S, La shares edges with 4 Ag, 6 Ba and 2 La, and corners with 4 Ba and 2 La (La–S–La 136°).", "The formation energy is relative to fcc Ag, bcc Ba, double hcp La and orthorhombic S₈.", "Another structure of this formula, one from OQMD in space group Pnma, is level with the crystal, and has nearly the same volume.", "No moments survive from a start with parallel spins.", "The band gap is indirect, from Γ to the zone-boundary point k = (0, 1, 0). The least direct gap lies at a point near k = (0, 0.83, 0). Here k is in the reciprocal axes of the conventional cell."]}, "run_times": {"relaxation_and_ground_state": ["The learned potential PET-MAD, first guess at the structure, which DFT may not use (12 atoms): 12 s on 4 vCPUs (Intel Xeon).", "r²SCAN+rVV10 single point, 2 runs (12 atoms): 25 s (48 k-points, spin-polarised) and 27 s (144 k-points) on 4 vCPUs (AMD EPYC).", "r²SCAN+rVV10 relaxation (12 atoms, 48 k-points, 6 steps): 12 s on 16 vCPUs (AMD EPYC).", "r²SCAN+rVV10 single point with band energies (12 atoms, 48 k-points, bands at 52 k-points): 11 s on 16 vCPUs (AMD EPYC).", "r²SCAN+rVV10 single point with band energies, 2 runs (12 atoms, 48 k-points, bands at 8 k-points): 14 to 15 s each on 4 vCPUs (AMD EPYC).", "Together these used 12 vCPU-minutes."]}}